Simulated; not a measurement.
{"conductor": "RuAl (CsCl type)", "space_group": "Pm-3m (221)", "shape": "a free-standing (111) film with both faces ending in Al", "atoms_in_the_bare_cut's_repeat": "Al3Ru2", "nominal_thickness_nm_at_r²SCAN's_lattice": 0.43, "series": ["The (111) films of RuAl (CsCl type) with both faces ending in Al"], "about": "The ballistic conductance counts the channels that are open along the current, with the atoms at rest. It's the most that this perfect periodic structure could pass, with ideal contacts, and isn't a resistivity: a real line conducts far less once it's longer than a mean free path, and roughness can scatter its surface's states most.", "method": "Plane-wave PAW DFT in VASP, in r²SCAN, PBEsol, RPBE and PBEsol+SOC, at 450 eV, with the datasets Al and Ru_pv, about 15 Å of vacuum and no dipole correction. The structure is r²SCAN's, and in PBEsol and RPBE it's scaled evenly to that method's own bulk volume, without being relaxed again. PBEsol+SOC adds spin–orbit coupling to PBEsol's converged potential, without further self-consistency. The self-consistent run, which gives the work function, has a Gaussian smearing of 0.06 eV, and k-points that span 60 Å or more. In its fixed potential we took the bands and their slopes at 628 k-points in r²SCAN, on a mesh that is 3 times as fine near the Fermi level. Our own script then continued each level linearly across its cell of that mesh, found the chemical potential at 300 K, and averaged the number of open channels over the electrons' energies. The bulk's values are calculated likewise, along the same direction. The nominal thickness is that of a layer that holds the conductor's atoms at the bulk's mean volume for an atom. The excess energy is at 0 K, over as much of the bulk crystal as its atoms make, with the rest as Al metal. That is a lower bound, as the conductor may form a richer compound before it can stand beside that element. 1 fΩ m² is 10⁻¹⁵ Ω m², and one quantum is 77.5 µS.", "structure_found_by": "It's a flat cut through the crystal. It keeps r²SCAN's bulk lattice along its plane, in the shortest repeat. PBEsol relaxed all its atoms, both as cut and from a shaken start with no symmetry. The shaken one ended no lower, to within 4 meV, so r²SCAN then relaxed the other. Longer repeats and other packings weren't searched, so it needn't be the lowest form, and a real film might reconstruct or break up. r²SCAN's relaxation has 0.1 eV of smearing, and k-points that span 40 Å or more. With those it also tried a start with parallel moments and one with mixed signs. The cell is 0.032 eV lower with moments, so it was relaxed again with them, and the other methods start from those. Each method's final run also started from larger moments, whose state is taken, with no further relaxation, if it's over 3 meV lower. Another magnetic order may be lower still.", "tests": "Our sums gave free electrons' exact conductance within 1% in one, two and three dimensions, but they can miscount at a node or a small gap, usually upwards, unless the mesh there is very fine. Several metals' bulk conductances are within about 1% of those that a second code, our DFT code, gave by another method, and CoSi's and CuAl2's within 3%. A finer mesh moved most tested bulks' by at most about 1%. In seven films, of Cu, Ru, Mo, NiAl, MoP, CoSi and NbAs, a cutoff of 600 eV, 5 Å more vacuum, denser k-points or a finer mesh for the bands moved r²SCAN's conductance by at most 1.1%, its excess energy by 0.4% and its work function by 0.03 eV (0.7%). ", "lab_check": "The conductance hasn't been checked against measurements. The work functions missed our check, on 24 clean faces of ten elements, in films of 1.5 nm or more, against Derry, Kern and Worth's recommended values (as arXiv:1902.07811 quotes them). On average r²SCAN's were 0.28 eV (5.9%) off, PBEsol's 0.20 eV (4.2%) and RPBE's 0.41 eV (8.7%), mostly too low, where our mark was 5%. Their changes between faces were 38 to 43% off, against a mark of 35%, though about 89% had the right sign.", "doubts": ["Some of these results are doubtful; see the notes after them."], "results": {"r²SCAN": {"ballistic_conductance_along": {"[10-1]": {"in_quanta_of_2e2_over_h_per_nm_of_width": 5.59, "per_area_of_the_cross_section_per_fOhm_m2": 1.01, "the_bulk's_per_fOhm_m2": 1.36, "over_the_bulk's": 0.739, "quanta_with_the_chemical_potential_shifted_by_eV": {"-0.2": 4.76, "-0.1": 4.97, "+0.1": 5.02, "+0.2": 4.05}, "percent_in_the_up_spin": 55, "conductivity_over_the_bulk's_if_all_states_had_one_lifetime": 0.475}, "[1-21]": {"in_quanta_of_2e2_over_h_per_nm_of_width": 5.38, "per_area_of_the_cross_section_per_fOhm_m2": 0.968, "the_bulk's_per_fOhm_m2": 1.37, "over_the_bulk's": 0.708, "quanta_with_the_chemical_potential_shifted_by_eV": {"-0.2": 4.69, "-0.1": 4.8, "+0.1": 4.9, "+0.2": 4.05}, "percent_in_the_up_spin": 56, "conductivity_over_the_bulk's_if_all_states_had_one_lifetime": 0.475}}, "density_of_states_at_the_chemical_potential_per_eV_and_atom_of_the_conductor": 0.931, "the_bulk's_density_of_states": 0.773, "work_function_eV": 4.61, "excess_energy_eV_per_atom": 0.79, "excess_energy_per_nominal_surface_J_m2": 2.05, "moments_in_the_atoms'_spheres_muB": {"least": -0.01, "most": 0.5, "sum": 0.99}}, "PBEsol": {"lengths_scaled_by": 0.9978, "ballistic_conductance_along": {"[10-1]": {"in_quanta_of_2e2_over_h_per_nm_of_width": 3.81, "per_area_of_the_cross_section_per_fOhm_m2": 0.688, "the_bulk's_per_fOhm_m2": 1.37, "over_the_bulk's": 0.502, "quanta_with_the_chemical_potential_shifted_by_eV": {"-0.2": 4.76, "-0.1": 4.17, "+0.1": 5.33, "+0.2": 5.86}, "conductivity_over_the_bulk's_if_all_states_had_one_lifetime": 0.308}, "[1-21]": {"in_quanta_of_2e2_over_h_per_nm_of_width": 3.88, "per_area_of_the_cross_section_per_fOhm_m2": 0.7, "the_bulk's_per_fOhm_m2": 1.37, "over_the_bulk's": 0.51, "quanta_with_the_chemical_potential_shifted_by_eV": {"-0.2": 4.58, "-0.1": 4.12, "+0.1": 5.32, "+0.2": 5.77}, "conductivity_over_the_bulk's_if_all_states_had_one_lifetime": 0.308}}, "density_of_states_at_the_chemical_potential_per_eV_and_atom_of_the_conductor": 0.819, "the_bulk's_density_of_states": 0.794, "work_function_eV": 4.62, "excess_energy_eV_per_atom": 0.811, "excess_energy_per_nominal_surface_J_m2": 2.12, "moments_in_the_atoms'_spheres_muB": "none"}, "RPBE": {"lengths_scaled_by": 1.0125, "ballistic_conductance_along": {"[10-1]": {"in_quanta_of_2e2_over_h_per_nm_of_width": 3.82, "per_area_of_the_cross_section_per_fOhm_m2": 0.678, "the_bulk's_per_fOhm_m2": 1.33, "over_the_bulk's": 0.511, "quanta_with_the_chemical_potential_shifted_by_eV": {"-0.2": 4.65, "-0.1": 4.04, "+0.1": 5.47, "+0.2": 5.94}, "conductivity_over_the_bulk's_if_all_states_had_one_lifetime": 0.304}, "[1-21]": {"in_quanta_of_2e2_over_h_per_nm_of_width": 3.88, "per_area_of_the_cross_section_per_fOhm_m2": 0.689, "the_bulk's_per_fOhm_m2": 1.33, "over_the_bulk's": 0.518, "quanta_with_the_chemical_potential_shifted_by_eV": {"-0.2": 4.45, "-0.1": 3.98, "+0.1": 5.44, "+0.2": 5.83}, "conductivity_over_the_bulk's_if_all_states_had_one_lifetime": 0.304}}, "density_of_states_at_the_chemical_potential_per_eV_and_atom_of_the_conductor": 0.894, "the_bulk's_density_of_states": 0.855, "work_function_eV": 4.44, "excess_energy_eV_per_atom": 0.683, "excess_energy_per_nominal_surface_J_m2": 1.73, "moments_in_the_atoms'_spheres_muB": "none"}, "PBEsol+SOC": {"lengths_scaled_by": 0.9978, "ballistic_conductance_along": {"[10-1]": {"in_quanta_of_2e2_over_h_per_nm_of_width": 3.58, "per_area_of_the_cross_section_per_fOhm_m2": 0.647, "the_bulk's_per_fOhm_m2": 1.34, "over_the_bulk's": 0.484, "quanta_with_the_chemical_potential_shifted_by_eV": {"-0.2": 4.34, "-0.1": 4.19, "+0.1": 5.14, "+0.2": 5.86}, "conductivity_over_the_bulk's_if_all_states_had_one_lifetime": 0.295}, "[1-21]": {"in_quanta_of_2e2_over_h_per_nm_of_width": 3.66, "per_area_of_the_cross_section_per_fOhm_m2": 0.659, "the_bulk's_per_fOhm_m2": 1.34, "over_the_bulk's": 0.492, "quanta_with_the_chemical_potential_shifted_by_eV": {"-0.2": 4.18, "-0.1": 4.13, "+0.1": 5.12, "+0.2": 5.75}, "conductivity_over_the_bulk's_if_all_states_had_one_lifetime": 0.295}}, "density_of_states_at_the_chemical_potential_per_eV_and_atom_of_the_conductor": 0.774, "the_bulk's_density_of_states": 0.787}}, "agreement_on_the_conductance_per_area": {"[10-1]": {"range_across_methods_as_percent_of_their_mean": 48, "it_is": "below the bulk's in every method"}, "[1-21]": {"range_across_methods_as_percent_of_their_mean": 41, "it_is": "below the bulk's in every method"}}, "inside_the_film": {"about": "In r²SCAN. The shares of the conductance along [10-1] weigh each state by its projections on the atoms' spheres, which favour d orbitals.", "layers": 5, "spacings_of_the_top_layers_in_the_bulk_and_here_A": [[0.861, 0.616], [0.861, 0.929], [0.861, 0.929]], "percent_of_the_conductance_by_layer_from_the_top": [["Al", 4.7], ["Ru", 43.8], ["Al", 3.0], ["Ru", 43.8], ["Al", 4.7]]}, "structure_in_r²SCAN": {"repeat_A": [[4.2186, 0.0, 0.0], [2.1093, 3.6534, 0.0]], "currents'_directions": {"[10-1]": [1.0, 0.0, 0.0], "[1-21]": [0.0, -1.0, 0.0]}, "atoms_A": [["Al", 4.219, 2.436, 7.655], ["Ru", 0.0, 0.0, 8.271], ["Al", 2.109, 1.218, 9.2], ["Ru", 4.219, 2.436, 10.129], ["Al", 0.0, 0.0, 10.745]], "their_moments_muB": [0.0, 0.52, 0.0, 0.52, 0.0]}, "notes_on_the_results": {"doubts": ["It has moments in r²SCAN, unlike the bulk in these runs. r²SCAN tends to overestimate a metal's moments, so they may be too large or spurious.", "The methods differ by over half on the largest moment, which is part of their spread."]}, "run_times": ["r²SCAN relaxation of a bulk crystal, in VASP, 3 runs (1 to 2 atoms): 12 to 28 s each on 16 vCPUs (AMD EPYC).", "r²SCAN bands of a bulk crystal, in VASP (2 atoms): 431 s on 16 vCPUs (Intel Xeon).", "PBEsol relaxation of a bulk crystal, in VASP, 4 runs (1 to 2 atoms): 6 to 12 s each on 16 vCPUs (AMD EPYC, Intel Xeon).", "PBEsol bands of a bulk crystal, in VASP (2 atoms): 132 s on 16 vCPUs (Intel Xeon).", "RPBE relaxation of a bulk crystal, in VASP, 4 runs (1 to 2 atoms): 6 to 16 s each on 16 vCPUs (AMD EPYC).", "RPBE bands of a bulk crystal, in VASP (2 atoms): 176 s on 16 vCPUs (Intel Xeon).", "PBEsol bands with spin–orbit coupling of a bulk crystal, in VASP (2 atoms): 924 s on 16 vCPUs (AMD EPYC).", "PBEsol relaxation of a film, in VASP, 2 runs (5 atoms): 53 to 96 s each on 16 vCPUs (AMD EPYC, Intel Xeon).", "r²SCAN relaxation of a film, in VASP, 2 runs (5 atoms): 112 to 270 s each on 16 vCPUs (AMD EPYC, Intel Xeon).", "r²SCAN single point of a film, in VASP, 3 runs (5 atoms): 86 to 194 s each on 16 vCPUs (AMD EPYC).", "r²SCAN bands of a film, in VASP (5 atoms): 1,620 s on 16 vCPUs (AMD EPYC).", "r²SCAN single point of a bulk crystal, in VASP, 2 runs (1 to 2 atoms): 20 to 91 s each on 16 vCPUs (AMD EPYC).", "PBEsol bands of a film, in VASP (5 atoms): 941 s on 16 vCPUs (Intel Xeon).", "PBEsol single point of a film, in VASP (5 atoms): 75 s on 16 vCPUs (AMD EPYC).", "PBEsol single point of a bulk crystal, in VASP, 2 runs (1 to 2 atoms): 5 to 25 s each on 16 vCPUs (AMD EPYC, Intel Xeon).", "RPBE bands of a film, in VASP (5 atoms): 1,071 s on 16 vCPUs (AMD EPYC).", "RPBE single point of a film, in VASP (5 atoms): 104 s on 16 vCPUs (Intel Xeon).", "RPBE single point of a bulk crystal, in VASP, 2 runs (1 to 2 atoms): 37 to 47 s each on 16 vCPUs (AMD EPYC).", "PBEsol bands with spin–orbit coupling of a film, in VASP (5 atoms): 3,753 s on 16 vCPUs (AMD EPYC)."]}